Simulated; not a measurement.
{"formula": "NaLi2US4", "space_group": "I-4m2", "property": "band gap", "method": {"name": "HSE06, without phonons or spin–orbit coupling", "program": "dft", "known_error": "We have no test on such magnets, and in our tests on four magnetic dioxides of actinides HSE06 missed the measured gap by 0.3 eV on average."}, "notes": ["Whether the gap is direct is judged in the zone of the magnetic cell, which is twice as large as the crystal's primitive cell and folds its bands.", "Spin–orbit coupling, which is left out, splits a partly filled f shell, and may change this gap markedly.", "The remaining notes are on the crystal's structure and ground state.", "A partly filled 5f shell has several states in r²SCAN, and a calculation can end in one that is up to 0.1 eV per atom above the lowest, with another gap and another ranking of the magnetic orders.", "The ground state's moments on uranium are the spins alone, without the orbital moments that spin–orbit coupling brings. The real moments on uranium, and their order, may be quite different, or they may vanish.", "r²SCAN puts the filled 5f levels of uranium too high and the empty ones too low, so the real gap may be much wider than r²SCAN's.", "r²SCAN can choose the wrong magnetic order, or give one to a crystal that really has none."], "values": {"band_gap_eV": 2.26, "gap_type": "direct", "least_direct_gap_eV": 2.26, "band_gap_with_spin_orbit_eV": null}, "structure": {"cell": {"a": 5.416, "c": 10.893}, "sites": [["Na", "2a", 0, 0, 0], ["Li", "2b", 0, 0, 0.5], ["Li", "2c", 0, 0.5, 0.25], ["U", "2d", 0, 0.5, 0.75], ["S", "4e", 0, 0, 0.2583], ["S", "4f", 0, 0.5, 0.5204]], "relaxed_in": "r²SCAN", "starting_structure": "a calculated one from the Alexandria database"}, "ground_state": {"method": "r²SCAN", "program": "dft", "energy_above_hull_meV_per_atom": 42, "band_gap_eV": 1.14, "band_gap_with_spin_orbit_eV": 0.78, "magnetic_order": "antiferromagnetic"}, "notes_on_the_results": {"notes": ["HSE06 with spin–orbit coupling isn't set up here for magnets. The change that the coupling makes in r²SCAN would leave a gap of 1.89 eV, but what it does to this partly filled shell there needn't hold in HSE06."]}, "run_times": {"this_property": ["HSE06 single point with band energies, 2 runs (16 atoms, 36 k-points, bands at 3 k-points, spin-polarised): 4.1 to 5.4 min each on 16 vCPUs (Intel Xeon).", "PBEsol+U single point, 2 runs (16 atoms, 8 k-points, spin-polarised): 9 to 10 s each on 4 vCPUs (Intel Xeon).", "PBEsol+U search for the lowest filling of the orbitals (16 atoms, 8 k-points, spin-polarised, light settings): 15 s on 4 vCPUs (Intel Xeon).", "Together these used 2.6 vCPU-hours."]}}